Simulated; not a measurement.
{"material": "ZrO2 with Yb on 18.8% of the cation sites and compensating vacancies on 4.69% of the O sites, stress-free", "wanted": "its permittivity, stiffness and piezoelectric constants", "series": ["ZrO2 with 6 X on cation sites and 3 anion vacancies, in a cell of 32 formula units, stress-free: the element X changes", "Fluorite oxides with 6 Yb on cation sites and 3 anion vacancies, in a cell of 32 formula units, stress-free: the host changes", "ZrO2 with 2n Yb on cation sites and n anion vacancies, in a cell of 32 formula units, stress-free: the number n changes"], "method": "Plane-wave PAW DFT in our DFT code, at 0 K, in a neutral periodic cell of 32 formula units, Zr26Yb6O61, with a smooth cutoff centred at 570 eV (510 in HSE06). Structures were searched with the learned potential PET-MAD, and relaxed on the forces of r²SCAN+rVV10. The cations are in one fixed quasi-random arrangement. Vacancies and guest anions are on the lowest sites that a search of each stress-free phase found. The search for the tetragonal phase leans against forms in which Hf and Zr lose their eighth bond, so such a form can lie lower. The cell's edges are relaxed and its angles held, but for the monoclinic one. The 4f shell of Yb is held in the core. Values in r²SCAN, PBEsol, LDA and HSE06 are each relaxed again in that functional, on its own lattice. Gaps are between the last filled and the first empty level on four k-points that include Γ, after a search for lower electronic states. Optical permittivities and Born charges are by perturbation theory, on k-points that our DFT code refines. The ions' harmonic response, the stiffness and the Berry phases are by finite differences on the k-point (¼, ¼, ¼), and in HSE06 on those four points.", "definitions": "Permittivities are relative and at fixed strain, stiffnesses are at fixed field, and piezoelectric constants are the proper ones. All are those of one domain, with no part from moving walls, hopping defects or a change of phase. Axes 1, 2 and 3 are x, y and z, which lie along or near each cell's a, b and c. In the polar phase a is the long axis, and c points along the polarisation as counted from the fluorite structure. The tetragonal phase has a cell like the fluorite's, and its fourfold axis is that of its largest shift, which is usually a. d33f is along c, with the plane across it clamped. A mean is a third of the trace. The effective polar frequency is that at which one vibration with all the Born charges' strength would give the ions' part of the permittivity. The shifts are means along axis 3, for a field or a strain along it, and linearity is tested only there. Coordinations are Hoppe's effective ones.", "known_errors": ["Mean errors of r²SCAN+rVV10 against measurements at room temperature, with marks that were set beforehand: monoclinic and polar fluorites' static permittivity, 17% on 4 values (mark 25%); bulk yttria-stabilised zirconia's static permittivity, 21% on 4 values (mark 20%) and 44% on 1 change with doping, which misses; doped tetragonal and cubic films' static permittivity, 41% on 6 values (mark 25%), which misses; yttria-stabilised zirconia's optical permittivity, 9% on 1 value (mark 10%).", "For HfO2 and its alloys alone, the sizes were off by these amounts: static permittivity −31 to +145% (8 values).", "For ZrO2 and its alloys alone, the sizes were off by these amounts: static permittivity −11 to +27% (6 values); optical permittivity +9% (1 value).", "Laboratories differ by up to about half on these permittivities. Stiffnesses, piezoelectric constants, strained films and uncompensated vacancies weren't checked against measurements.", "Against denser k-meshes, in one or two doped cells, the semilocal permittivities, stiffnesses and e33 moved by 0.2% at most, and the shears' e by under 2%, but the one k-point splits tetragonal HfO2's two equal principal values by up to 6%.", "In 16 polar cells VASP, along our DFT code's patterns of shifts, differed on average by 2.9% in the ions' part of ε33, 3.7% in e33 and 0.6% in C33.", "In 3 doped hafnias, the standard deviation between two or three quasi-random arrangements was 0 to 2% in the monoclinic phase's mean static permittivity, 1 to 5% in the polar one's, 18 to 39% in the tetragonal one's and 7 to 43% in e33.", "In 5 doped zirconias, the standard deviation between two or three quasi-random arrangements was 0 to 1% in the monoclinic phase's mean static permittivity, 1 to 10% in the polar one's, 2 to 7% in the tetragonal one's and 3 to 32% in e33."], "doubts": ["Some of these results are doubtful; see the notes after them."], "phases": {"polar orthorhombic (Pca2₁)": {"mean_static_permittivity": {"r²SCAN+rVV10": 28.2, "r²SCAN": 29.3, "PBEsol": 29.8, "LDA": 28.4, "HSE06": 28.2}, "static_permittivity_11_22_33": {"r²SCAN+rVV10": [23.9, 25.8, 34.9], "r²SCAN": [23.9, 26.8, 37.2], "PBEsol": [25.0, 27.4, 36.9], "LDA": [24.4, 25.8, 35.1], "HSE06": [22.9, 25.7, 35.9]}, "mean_optical_permittivity": {"r²SCAN+rVV10": 4.81, "r²SCAN": 4.78, "PBEsol": 5.24, "LDA": 5.23, "HSE06": 4.46}, "e33_C_per_m2": {"r²SCAN+rVV10": -0.09, "r²SCAN": 0.24, "PBEsol": 0.28, "LDA": -0.24, "HSE06": 0.31}, "e31_C_per_m2": {"r²SCAN+rVV10": 0.45, "r²SCAN": 0.4, "PBEsol": 0.83, "LDA": 0.97, "HSE06": 0.32}, "e32_C_per_m2": {"r²SCAN+rVV10": -0.7, "r²SCAN": -0.77, "PBEsol": -0.63, "LDA": -0.46, "HSE06": -0.73}, "e15_C_per_m2": {"r²SCAN+rVV10": 0.21, "r²SCAN": 0.17, "PBEsol": 0.23, "LDA": 0.31, "HSE06": 0.15}, "e24_C_per_m2": {"r²SCAN+rVV10": 0.51, "r²SCAN": 0.55, "PBEsol": 0.59, "LDA": 0.57, "HSE06": 0.49}, "d33_pm_per_V": {"r²SCAN+rVV10": 0.1, "r²SCAN": 1.4, "PBEsol": 1.2, "LDA": -0.9, "HSE06": 1.7}, "d31_pm_per_V": {"r²SCAN+rVV10": 2.6, "r²SCAN": 2.5, "PBEsol": 4.1, "LDA": 4.4, "HSE06": 2.2}, "d32_pm_per_V": {"r²SCAN+rVV10": -2.8, "r²SCAN": -3.3, "PBEsol": -3.6, "LDA": -2.4, "HSE06": -3.2}, "d15_pm_per_V": {"r²SCAN+rVV10": 3.3, "r²SCAN": 2.8, "PBEsol": 3.8, "LDA": 4.8, "HSE06": 2.5}, "d24_pm_per_V": {"r²SCAN+rVV10": 8.2, "r²SCAN": 8.9, "PBEsol": 9.9, "LDA": 9.1, "HSE06": 7.8}, "d33f_pm_per_V": {"r²SCAN+rVV10": -0.23, "r²SCAN": 0.66, "PBEsol": 0.8, "LDA": -0.59, "HSE06": 0.84}, "C11_C22_C33_GPa": {"r²SCAN+rVV10": [324, 395, 374], "r²SCAN": [305, 387, 367], "PBEsol": [305, 378, 354], "LDA": [342, 405, 380], "HSE06": [303, 394, 372]}, "C23_C13_C12_GPa": {"r²SCAN+rVV10": [131, 93, 130], "r²SCAN": [127, 82, 123], "PBEsol": [128, 87, 129], "LDA": [139, 107, 141], "HSE06": [127, 78, 119]}, "C44_C55_C66_GPa": {"r²SCAN+rVV10": [63, 63, 73], "r²SCAN": [62, 59, 68], "PBEsol": [60, 59, 69], "LDA": [63, 63, 77], "HSE06": [64, 59, 67]}, "Hill_bulk_and_shear_moduli_GPa": {"r²SCAN+rVV10": [199, 85], "r²SCAN": [189, 82], "PBEsol": [190, 80], "LDA": [210, 86], "HSE06": [188, 83]}, "gap_eV": {"r²SCAN+rVV10": 4.05, "r²SCAN": 4.07, "PBEsol": 3.59, "LDA": 3.57, "HSE06": 5.2}, "lattice_constants_A": {"r²SCAN+rVV10": [5.228, 5.125, 5.136], "r²SCAN": [5.248, 5.134, 5.151], "PBEsol": [5.218, 5.112, 5.127], "LDA": [5.165, 5.077, 5.084], "HSE06": [5.235, 5.121, 5.14]}, "what_explains_them_in_r²SCAN+rVV10": {"volume_per_cation_site_A3": 34.4, "density_g_per_cm3": 6.616, "by_element": {"Yb": {"coordination": 6.8, "bond_A": 2.272, "bader_charge_e": 2.22, "mean_born_charge_e": 3.89, "shift_against_O_pm_per_MV_per_cm": 1.66, "shift_against_O_pm_per_percent_of_strain": -0.1}, "Zr": {"coordination": 6.5, "bond_A": 2.137, "bader_charge_e": 2.68, "mean_born_charge_e": 5.29, "shift_against_O_pm_per_MV_per_cm": 1.3, "shift_against_O_pm_per_percent_of_strain": -0.31}, "O": {"coordination": 3.4, "bond_A": 2.156, "bader_charge_e": -1.36, "mean_born_charge_e": -2.64}}, "largest_shear_stress_that_the_held_shape_leaves_GPa": 1.0, "anions'_mean_polar_shift_A": 0.17, "vacancies'_and_guest_anions'_sites": [{"what": "anion vacancy", "bonded_sites": ["Yb", "Zr", "Zr"], "nearest_dopant_A": 2.2, "nearest_vacancy_A": 4.7}, {"what": "anion vacancy", "bonded_sites": ["Zr", "Zr", "Zr"], "nearest_dopant_A": 3.5, "nearest_vacancy_A": 3.0}, {"what": "anion vacancy", "bonded_sites": ["Yb", "Zr", "Zr"], "nearest_dopant_A": 2.1, "nearest_vacancy_A": 3.0}], "effective_polar_frequency_per_cm": 266, "ions'_part_of_the_permittivity_33": {"linear": 30.1, "between fields of ±1 MV/cm": 30.5}, "with_the_ions_clamped": {"e33_C_per_m2": 0.4, "C33_GPa": 424}, "ions'_part_of_e33_C_per_m2": {"linear": -0.49, "between strains of ±0.5%": -0.48}}, "second_code": {"method": "VASP 6.6.1, in r²SCAN+rVV10 at 600 eV on a shifted 2×2×2 k-mesh, from its own forces, stresses and Berry phases at our DFT code's structure, with the ions free only along our DFT code's patterns of shifts", "ions'_part_of_the_permittivity_33": {"our DFT code": 30.08, "VASP": 30.58}, "e33_C_per_m2": {"our DFT code": -0.09, "VASP": 0.0}, "C33_GPa": {"our DFT code": 374, "VASP": 373}}}, "tetragonal (P4₂/nmc)": {"mean_static_permittivity": {"r²SCAN+rVV10": 32.3, "r²SCAN": 30.4, "PBEsol": 35.4, "LDA": 31.1, "HSE06": 29.2}, "static_permittivity's_principal_values": {"r²SCAN+rVV10": [29.8, 31.8, 35.2], "r²SCAN": [28.1, 30.0, 33.1], "PBEsol": [32.2, 34.5, 39.5], "LDA": [28.2, 29.3, 35.7], "HSE06": [27.1, 29.1, 31.5]}, "mean_optical_permittivity": {"r²SCAN+rVV10": 4.87, "r²SCAN": 4.84, "PBEsol": 5.31, "LDA": 5.31, "HSE06": 4.51}, "Hill_bulk_and_shear_moduli_GPa": {"r²SCAN+rVV10": [171, 64]}, "gap_eV": {"r²SCAN+rVV10": 4.27, "r²SCAN": 4.29, "PBEsol": 3.76, "LDA": 3.72, "HSE06": 5.44}, "lattice_constants_A": {"r²SCAN+rVV10": [5.134, 5.128, 5.127], "r²SCAN": [5.152, 5.147, 5.143], "PBEsol": [5.12, 5.115, 5.115], "LDA": [5.072, 5.069, 5.07], "HSE06": [5.138, 5.132, 5.131]}, "share_of_Hf_and_Zr_with_eight_bonds_of_those_that_vacancies_allow": {"r²SCAN+rVV10": 0.8, "r²SCAN": 0.49, "PBEsol": 0.8, "LDA": 0.74, "HSE06": 0.49}, "note": "In r²SCAN+rVV10 it's nearer to the cubic phase than to the tetragonal one.", "what_explains_them_in_r²SCAN+rVV10": {"volume_per_cation_site_A3": 33.74, "density_g_per_cm3": 6.746, "by_element": {"Yb": {"coordination": 7.7, "bond_A": 2.298, "bader_charge_e": 2.23, "mean_born_charge_e": 3.93, "shift_against_O_pm_per_MV_per_cm": 1.17}, "Zr": {"coordination": 6.8, "bond_A": 2.156, "bader_charge_e": 2.69, "mean_born_charge_e": 5.35, "shift_against_O_pm_per_MV_per_cm": 1.13}, "O": {"coordination": 3.6, "bond_A": 2.178, "bader_charge_e": -1.37, "mean_born_charge_e": -2.67}}, "largest_shear_stress_that_the_held_shape_leaves_GPa": 0.4, "anions'_mean_tetragonal_shift_along_a_b_c_A": [0.09, 0.09, 0.06], "vacancies'_and_guest_anions'_sites": [{"what": "anion vacancy", "bonded_sites": ["Zr", "Zr", "Zr", "Zr"], "nearest_dopant_A": 4.3, "nearest_vacancy_A": 5.7}, {"what": "anion vacancy", "bonded_sites": ["Zr", "Zr", "Zr", "Zr"], "nearest_dopant_A": 4.3, "nearest_vacancy_A": 5.7}, {"what": "anion vacancy", "bonded_sites": ["Zr", "Zr", "Zr", "Zr"], "nearest_dopant_A": 4.3, "nearest_vacancy_A": 5.7}], "effective_polar_frequency_per_cm": 248, "ions'_part_of_the_permittivity_33": {"linear": 28.3, "between fields of ±1 MV/cm": 29.5}}}, "monoclinic (P2₁/c)": {"mean_static_permittivity": {"r²SCAN+rVV10": 19.7, "r²SCAN": 19.9, "PBEsol": 20.3, "LDA": 19.4, "HSE06": 19.3}, "static_permittivity's_principal_values": {"r²SCAN+rVV10": [17.9, 19.8, 21.6], "r²SCAN": [17.7, 20.3, 21.6], "PBEsol": [18.1, 20.7, 21.9], "LDA": [17.6, 19.4, 21.1], "HSE06": [17.2, 19.8, 20.9]}, "mean_optical_permittivity": {"r²SCAN+rVV10": 4.64, "r²SCAN": 4.61, "PBEsol": 5.03, "LDA": 5.03, "HSE06": 4.31}, "Hill_bulk_and_shear_moduli_GPa": {"r²SCAN+rVV10": [153, 74]}, "gap_eV": {"r²SCAN+rVV10": 4.16, "r²SCAN": 4.16, "PBEsol": 3.65, "LDA": 3.66, "HSE06": 5.29}, "lattice_constants_A": {"r²SCAN+rVV10": [5.325, 5.189, 5.191], "r²SCAN": [5.346, 5.207, 5.21], "PBEsol": [5.319, 5.186, 5.193], "LDA": [5.268, 5.143, 5.145], "HSE06": [5.334, 5.202, 5.199]}, "what_explains_them_in_r²SCAN+rVV10": {"angles_deg": [90.0, 90.0, 97.9], "volume_per_cation_site_A3": 35.52, "density_g_per_cm3": 6.409, "by_element": {"Yb": {"coordination": 6.3, "bond_A": 2.236, "bader_charge_e": 2.21, "mean_born_charge_e": 3.84, "shift_against_O_pm_per_MV_per_cm": 0.6}, "Zr": {"coordination": 6.4, "bond_A": 2.133, "bader_charge_e": 2.67, "mean_born_charge_e": 5.2, "shift_against_O_pm_per_MV_per_cm": 0.6}, "O": {"coordination": 3.4, "bond_A": 2.151, "bader_charge_e": -1.36, "mean_born_charge_e": -2.59}}, "largest_shear_stress_that_the_held_shape_leaves_GPa": 0.5, "vacancies'_and_guest_anions'_sites": [{"what": "anion vacancy", "bonded_sites": ["Yb", "Yb", "Zr"], "nearest_dopant_A": 2.0, "nearest_vacancy_A": 2.9}, {"what": "anion vacancy", "bonded_sites": ["Zr", "Zr", "Zr"], "nearest_dopant_A": 3.8, "nearest_vacancy_A": 5.7}, {"what": "anion vacancy", "bonded_sites": ["Yb", "Yb", "Zr"], "nearest_dopant_A": 2.1, "nearest_vacancy_A": 2.9}], "effective_polar_frequency_per_cm": 324, "ions'_part_of_the_permittivity_33": {"linear": 14.8, "between fields of ±1 MV/cm": 14.9}}}}, "changes": {"from": "ZrO2, stress-free", "the polar phase's mean static permittivity": {"r²SCAN+rVV10": 3.2, "r²SCAN": 3.5, "PBEsol": 3.4, "LDA": 3.9, "HSE06": 3.4, "methods_agree_on_the_sign": "yes"}, "the polar phase's e33, in C/m²": {"r²SCAN+rVV10": 1.57, "r²SCAN": 1.72, "PBEsol": 1.84, "LDA": 1.54, "HSE06": 1.72, "methods_agree_on_the_sign": "yes"}, "the polar phase's d33 with its plane clamped, in pm/V": {"r²SCAN+rVV10": 4.2, "r²SCAN": 4.56, "PBEsol": 5.09, "LDA": 4.17, "HSE06": 4.4, "methods_agree_on_the_sign": "yes"}, "the tetragonal phase's mean static permittivity": {"r²SCAN+rVV10": -16.4, "r²SCAN": -26.4, "PBEsol": -16.1, "LDA": -9.1, "HSE06": -23.1, "methods_agree_on_the_sign": "yes"}, "the monoclinic phase's mean static permittivity": {"r²SCAN+rVV10": -0.1, "r²SCAN": -0.2, "PBEsol": -0.3, "LDA": -0.1, "HSE06": 0.1, "methods_agree_on_the_sign": "too close to tell"}}, "r²SCAN+rVV10_structure_of_the_polar_phase": {"cell_A": [[10.455, 0.0, 0.0], [0.0, 10.25, 0.0], [0.0, 0.0, 10.272]], "fractional_positions": {"Yb": "0.9884 0.9913 0.9952; 0.7535 0.4915 0.7549; 0.5122 0.7536 0.7449; 0.5019 0.4973 0.4962; 0.5073 0.2575 0.2420; 0.2678 0.4859 0.7453", "Zr": "0.9850 0.9945 0.5007; 0.9974 0.7630 0.7508; 0.0089 0.7597 0.2532; 0.9850 0.4866 0.0070; 0.0073 0.4889 0.4949; 0.0133 0.2599 0.7496; 0.0140 0.2483 0.2446; 0.7578 0.9929 0.7483; 0.7647 0.9966 0.2453; 0.7282 0.7573 0.0072; 0.7330 0.7644 0.4863; 0.7619 0.4877 0.2597; 0.7369 0.2561 0.0004; 0.7357 0.2539 0.4941; 0.4872 0.9948 0.9962; 0.4833 0.9932 0.5011; 0.5082 0.7592 0.2564; 0.5028 0.4941 0.9916; 0.5139 0.2552 0.7447; 0.2649 0.9960 0.7496; 0.2634 0.9933 0.2544; 0.2459 0.7663 0.0060; 0.2369 0.7571 0.5136; 0.2537 0.4850 0.2631; 0.2387 0.2648 0.0006; 0.2411 0.2540 0.5017", "O": "0.8524 0.8531 0.8692; 0.8818 0.8409 0.6139; 0.8631 0.8655 0.3672; 0.8844 0.8509 0.1246; 0.9307 0.6032 0.8442; 0.8957 0.6175 0.3868; 0.8365 0.6044 0.1044; 0.8733 0.3505 0.8804; 0.8940 0.3848 0.6228; 0.8725 0.3608 0.3751; 0.8835 0.3601 0.1293; 0.9341 0.0840 0.8043; 0.8178 0.0869 0.5698; 0.9326 0.0917 0.3269; 0.8223 0.0972 0.0795; 0.6157 0.8914 0.8783; 0.6310 0.8871 0.6204; 0.6143 0.8880 0.3764; 0.6318 0.8915 0.1271; 0.6399 0.6297 0.8733; 0.6503 0.6298 0.6094; 0.6524 0.6434 0.3448; 0.5624 0.6530 0.0984; 0.6145 0.3807 0.8728; 0.6406 0.3728 0.6226; 0.6249 0.3867 0.3696; 0.6411 0.3980 0.1180; 0.6850 0.1542 0.8233; 0.5711 0.1487 0.5741; 0.6812 0.1510 0.3259; 0.5720 0.1568 0.0628; 0.3597 0.8697 0.8765; 0.3786 0.8699 0.6243; 0.3565 0.8518 0.3778; 0.3819 0.8551 0.1235; 0.3477 0.6137 0.9146; 0.3621 0.6252 0.6095; 0.4009 0.6052 0.3160; 0.3768 0.3530 0.8736; 0.3879 0.3574 0.6215; 0.3588 0.3600 0.3738; 0.3771 0.3967 0.1190; 0.4321 0.0912 0.8228; 0.3196 0.0966 0.5824; 0.4268 0.0831 0.3306; 0.3253 0.1035 0.0846; 0.1199 0.8524 0.8770; 0.1290 0.8902 0.6281; 0.1107 0.8809 0.3795; 0.1345 0.8868 0.1338; 0.0917 0.6345 0.6250; 0.1496 0.6297 0.3689; 0.1095 0.6378 0.0957; 0.1160 0.3971 0.8774; 0.1402 0.3798 0.6202; 0.1138 0.3800 0.3728; 0.1334 0.3901 0.1278; 0.1773 0.1548 0.8323; 0.0675 0.1551 0.5753; 0.1786 0.1498 0.3308; 0.0761 0.1621 0.0771"}}, "notes_on_the_results": {"doubts": ["In every method the polar cell lies 38 to 41% of the way from the pure phase to the tetragonal phase, so its piezoelectric constants can be far from an undistorted one's.", "The methods disagree widely on the polar phase's e33, in C/m²: from -0.24 to 0.31.", "In r²SCAN, LDA and HSE06 the tetragonal cell has distorted with the cell's own period, and only 49 to 74% of the Hf and Zr that could have eight bonds keep them. That can halve its permittivity.", "In every method the monoclinic cell lies 29 to 35% of the way from the pure phase to the tetragonal phase, so its permittivity can be far from an undistorted one's."]}, "run_times": ["one phase's search with PET-MAD, and its r²SCAN+rVV10 relaxations in our DFT code, 6 runs (93 atoms): 1,064 to 6,776 s each on 8 vCPUs (AMD EPYC).", "r²SCAN+rVV10 relaxations and responses to fields and strains, for 3 phases, in our DFT code (93 atoms): 3,211 s on 16 vCPUs (AMD EPYC).", "the phases relaxed again in r²SCAN, in our DFT code, with steps from PET-MAD (93 atoms): 176 s on 8 vCPUs (AMD EPYC).", "r²SCAN relaxations and responses to fields and strains, for 3 phases, in our DFT code (93 atoms): 1,395 s on 16 vCPUs (AMD EPYC).", "the phases relaxed again in PBEsol, in our DFT code, with steps from PET-MAD (93 atoms): 162 s on 8 vCPUs (AMD EPYC).", "PBEsol relaxations and responses to fields and strains, for 3 phases, in our DFT code (93 atoms): 928 s on 16 vCPUs (AMD EPYC).", "the phases relaxed again in LDA, in our DFT code, with steps from PET-MAD (93 atoms): 180 s on 8 vCPUs (AMD EPYC).", "LDA relaxations and responses to fields and strains, for 3 phases, in our DFT code (93 atoms): 765 s on 16 vCPUs (AMD EPYC).", "HSE06 relaxations and responses to fields and strains, for 3 phases, in our DFT code (93 atoms): 375 s on one H200."]}